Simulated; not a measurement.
{"formula": "CaPt5P", "space_group": "P4/mmm", "property": "relaxed structure and formation energy", "method": {"name": "r²SCAN", "program": "our DFT code", "known_error": "On alloys and other crystals with few anions or none in our tests, it missed measured formation enthalpies by 0.05 eV per atom and volumes by 1.5% on average. Its competing phases and elements may have used any of our builds. Put on one zero, their energies agreed within 0.13 meV per atom in nine of ten, but about one magnetic run in fifty ended in another state."}, "notes": ["A learned potential took the relaxation's first steps, and DFT finished it. No distortion of lower symmetry was looked for, except any that an order of spins or orbitals brings, so the crystal may be unstable against one.", "The values with spin–orbit coupling rest on a further run, with no atom moved. All the others leave it out. In our tests on six compounds, our DFT code and VASP differed by 0.01 eV per atom on average in the coupling's effect on the formation energy.", "The hull is built from a list of measured and predicted phases of these elements, in the same method. Most of those were relaxed by a learned potential and then loosely by DFT, which in a few left the potential's cell as it was.", "In our tests the cohesive energies of 22 transition metals missed by 0.4 eV per atom on average, and a compound carries its elements' errors in proportion.", "The states at the Fermi level are averaged over about 0.1 eV.", "A label such as Pt1 counts that element's sites, in the structure's order.", "The formation energy is relative to fcc Ca, fcc Pt and black P (measured enthalpies usually start from red P or else from white P, which lies higher).", "Our list of phases has no other structure of this formula, so none was compared."], "structure": {"cell": {"a": 3.969, "c": 7.157}, "sites": [["Ca", "1a", 0, 0, 0], ["Pt", "1c", 0.5, 0.5, 0], ["Pt", "4i", 0, 0.5, 0.3008], ["P", "1d", 0.5, 0.5, 0.5]], "relaxed_in": "r²SCAN", "before_relaxation": {"source": "a guess, made by putting other elements into another crystal's structure, and relaxing or resizing it with learned potentials", "space_group": "P4/mmm", "cell": {"a": 3.963, "c": 7.214}, "sites": [["Ca", "1a", 0, 0, 0], ["Pt", "1c", 0.5, 0.5, 0], ["Pt", "4i", 0, 0.5, 0.304], ["P", "1d", 0.5, 0.5, 0.5]]}}, "values": {"formation_energy_eV_per_atom": -0.651, "energy_above_hull_meV_per_atom": 85, "cohesive_energy_eV_per_atom": 5.49, "band_gap_eV": 0.0, "states_at_fermi_level_per_eV_per_atom": 0.33, "unenhanced_sommerfeld_coefficient_mJ_per_K2_per_mol_of_atoms": 0.79, "density_g_per_cm3": 15.42, "volume_Å3_per_atom": 16.1, "magnetic_order": "none", "formation_energy_with_spin_orbit_eV_per_atom": -0.602, "band_gap_with_spin_orbit_eV": 0.0, "states_at_fermi_level_with_spin_orbit_per_eV_per_atom": 0.35, "dimensions_of_bonding": 3, "is_polar": false, "nearest_neighbours_Å": {"Pt–P": 2.44, "Ca–Pt": 2.81}, "neighbours": {"Ca": "12 Pt (4 at 2.81 and 8 at 2.93 Å) [cuboctahedron]", "Pt1": "4 Ca at 2.81 Å and 8 Pt at 2.93 Å [cuboctahedron]", "Pt2": "2 P at 2.44 Å (109° apart), 7 Pt (4 at 2.81, 1 at 2.85 and 2 at 2.93 Å) and 2 Ca at 2.93 Å", "P": "8 Pt at 2.44 Å [PPt₈ cube]"}, "shortest_distances_of_other_pairs_Å": {"Ca–Ca": 3.97}, "lowest_mixture_of_other_formulas": [{"formula": "Ca2Pt8P", "space_group": "Amm2", "share_of_atoms": 0.449, "formation_energy_eV_per_atom": -0.79, "structure_is_by_analogy": true}, {"formula": "CaPt8P2", "space_group": "C2/m", "share_of_atoms": 0.449, "formation_energy_eV_per_atom": -0.63, "structure_is_by_analogy": true}, {"formula": "CaPt3P", "space_group": "P4/nmm", "share_of_atoms": 0.102, "formation_energy_eV_per_atom": -0.967, "structure_is_by_analogy": true}], "energy_above_that_mixture_meV_per_atom": 85}, "notes_on_the_results": {"notes": ["The relaxed crystal is itself among the listed phases, one built by analogy with a form of MgPt₅P.", "No lower state came from starting with parallel spins."]}, "run_times": {"relaxation_and_ground_state": ["The learned potential PET-MAD, first guess at the structure, which DFT may not use (7 atoms): 11 s on 4 vCPUs (Intel Xeon).", "Our DFT code, r²SCAN single point, 5 runs (7 atoms): from 7 s (294 k-points, light settings) to 13 s (810 k-points) on 4 vCPUs (AMD EPYC), summing to 50 s.", "Our DFT code, r²SCAN relaxation (7 atoms, 384 k-points, 5 steps): 17 s on 4 vCPUs (AMD EPYC).", "Our DFT code, r²SCAN relaxation (7 atoms, 810 k-points, 4 steps): 8 s on 16 vCPUs (AMD EPYC).", "Our DFT code, r²SCAN single point with band energies (7 atoms, 384 k-points, bands at 175 k-points): 14 s on 4 vCPUs (AMD EPYC).", "Our DFT code, r²SCAN single point with density of states (7 atoms, 216 k-points, 1,728-point k-mesh for the density of states): 15 s on 4 vCPUs (AMD EPYC).", "Our DFT code, r²SCAN+SOC single point with density of states (7 atoms, 216 k-points, 1,728-point k-mesh for the density of states): 22 s on 16 vCPUs (AMD EPYC).", "Together these used 15 vCPU-minutes."]}}